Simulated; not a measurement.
{"formula": "KVP2O7", "space_group": "P2_1/c", "property": "a calculation that gave no result", "of": {"calculation": "magnetocrystalline anisotropy", "settings": {"functional": "r2SCAN", "self-consistent": false}}, "method": {"name": "magnetocrystalline anisotropy, for the crystal as relaxed in r²SCAN+U (U = 1 eV on V)", "program": "dft"}, "notes": ["The remaining notes are on the crystal's structure and ground state.", "In our tests on oxides, the gap in r²SCAN with a U missed measured ones by 0.5 eV on average, and was about as often too wide as too narrow.", "r²SCAN+U can choose the wrong magnetic order, or give one to a crystal that really has none."], "caution": "The crystal's structure or ground state is in some doubt; see the notes after the results.", "structure": {"cell": {"a": 7.369, "b": 10.094, "c": 8.204, "beta": 106.66}, "sites": [["K", "4e", 0.1746, 0.1755, 0.0527], ["V", "4e", 0.2355, 0.5998, 0.2622], ["P", "4e", 0.1366, 0.5977, 0.8316], ["P", "4e", 0.445, 0.6384, 0.6928], ["O", "4e", 0.0058, 0.0029, 0.2204], ["O", "4e", 0.0846, 0.7367, 0.7583], ["O", "4e", 0.1426, 0.592, 0.0157], ["O", "4e", 0.3191, 0.607, 0.5157], ["O", "4e", 0.346, 0.5639, 0.8201], ["O", "4e", 0.3581, 0.0784, 0.7701], ["O", "4e", 0.4597, 0.7161, 0.2416]], "relaxed_in": "r²SCAN+U (U = 1 eV on V)", "starting_structure": "a measured one from the Crystallography Open Database"}, "ground_state": {"method": "r²SCAN+U", "program": "dft", "energy_above_hull_meV_per_atom": 0, "magnetic_order": "ferromagnetic", "kind_of_order_is_decided_in_this_method": false}, "notes_on_the_results": {"notes": ["The anisotropy is not settled, since spin–orbit coupling cants the spins or mixes the levels too strongly for second variation to hold. Second variation gives K = 0.113 MJ/m³, which isn't given as a value. Spin–orbit coupling is added to the collinear state by second variation. In r²SCAN the spin moments within atomic spheres are V 1.53 μB. This calculation leaves out the U, so its moments and gap differ from the ground state's. The net spin moment gives μ₀M = 0.16 T. Without spin–orbit coupling, and on a rough k-mesh, the gap is about 0.9 eV. The finest k-mesh has 288 points, with 308 empty bands and a smearing of 0.05 eV.", "The remaining notes are on the crystal's structure and ground state.", "The magnetic order is undecided, since the lowest states are too close to rank with confidence.", "The gap depends on the order: in r²SCAN+U and on the same k-points, another state, with opposed spins and no net moment, has a gap that is 0.06 eV wider."]}, "run_times": {"this_calculation": ["r²SCAN single point with force-theorem magnetic anisotropy, 3 runs (44 atoms, spin-polarised): from 1.8 min (20 k-points) to 10 min (36 k-points, 288-point k-mesh for the non-self-consistent bands) on 16 vCPUs (AMD EPYC), summing to 15 min.", "pymatgen, Ewald sums of magnetic dipoles: 1 s on 4 vCPUs (AMD EPYC).", "Together these used 4.0 vCPU-hours."]}}